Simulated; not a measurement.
{"formula": "Rh2CuSb", "space_group": "I4/mmm", "property": "Mössbauer parameters", "of": {"nucleus": "121Sb"}, "method": {"name": "r²SCAN", "program": "dft", "known_error": "In our tests its isomer shifts missed 16 measured ones by 0.5 mm/s on average, and its quadrupole couplings missed 83 measured ones of various elements, three of them Sb's, by 10% in the median."}, "notes": ["The parameters are for atoms at rest. Velocities are for the γ ray of 37.13 keV. The coupling is eQVzz, for the ground level's tabulated quadrupole moment Q of −543 mb (Stone, IAEA, INDC(NDS)-0833, 2021).", "The isomer shift is against InSb, from the density at the nucleus by a straight line that is fitted to the measured shifts of 16 sites. In our tests that line put InSb itself at +0.47 mm/s, and not at zero. How well it ranks similar crystals hasn't been tested.", "Spin–orbit coupling is left out, which can move the gradients at and beside Sb. In our tests it moved some heavy elements' by next to nothing, and Bi's in Bi₂Se₃ by over half."], "values": {"sites": {"Sb": {"isomer_shift_mm_per_s": 3.38, "quadrupole_coupling_mm_per_s": 2.6, "Vzz_1e21_V_per_m2": -5.93, "asymmetry": 0, "Vzz_axis": "along c"}}}, "structure": {"cell": {"a": 4.155, "c": 6.77}, "sites": [["Rh", "4d", 0, 0.5, 0.25], ["Cu", "2a", 0, 0, 0], ["Sb", "2b", 0, 0, 0.5]], "relaxed_in": "r²SCAN", "starting_structure": "a calculated one from the Open Quantum Materials Database"}, "ground_state": {"method": "r²SCAN", "program": "dft", "energy_above_hull_meV_per_atom": 0, "magnetic_order": "none"}, "notes_on_the_results": {"notes": ["By Löwdin's projections, Sb's valence shell holds 1.47 s and 3.33 p electrons, of which the p orbital along the axis of Vzz holds 1.13 electrons, and the two across it 1.10 each on average. These counts move charge from anions to cations, so they compare only between sites with like neighbours, and to about 0.03 electron. In our tests an imbalance of under 0.2 electron followed the gradient poorly. In a few test crystals an s electron was worth about −19 mm/s of shift, and a p electron +1."]}, "run_times": {"this_property": ["r²SCAN single point with electric field gradients (4 atoms, 18,000 k-points): 20 s on 16 vCPUs (AMD EPYC).", "r²SCAN single point with electric field gradients (4 atoms, 6,912 k-points): 29 s on 4 vCPUs (AMD EPYC).", "r²SCAN single point (4 atoms, 3,888 k-points): 20 s on 4 vCPUs (AMD EPYC).", "Together these used 8.6 vCPU-minutes."]}}